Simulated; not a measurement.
{"formula": "K3Mg20In14", "space_group": "Pm-3m", "property": "Bader charges", "method": {"name": "r²SCAN, with Bader's analysis of the density", "program": "our DFT code", "known_error": "In our tests on over 100 crystals, our DFT code's and VASP's mean charges of an element differed by 0.01 e in the median, and by about 0.3 e at most, in perchlorates, where our DFT code's match a calculation with all the electrons."}, "notes": ["Sites are numbered by element in the order of the structure's list, and are given only where an element's atoms differ by 0.05 e or more.", "A Bader charge is not an oxidation state: in a salt it's usually smaller, and in an alloy it also counts how the atoms share the space.", "Our own script averages the atoms' charges, and gives any maximum of the density on a bond between two like atoms of a non-metal or metalloid to those atoms.", "Electrons between the atoms, as in an electride, count as an atom's unless the density has a maximum there."], "values": {"mean_charges_e": {"K": 0.73, "Mg": 1.35, "In": -2.09}, "charges_of_unlike_sites_e": {"Mg1": 1.41, "Mg2": 1.31, "In1": -3.36, "In2": -2.84, "In3": -1.92}, "mean_basin_volumes_Å3": {"K": 21.2, "Mg": 9.6, "In": 47.6}}, "structure": {"cell": {"a": 9.738}, "sites": [["K", "3c", 0, 0.5, 0.5], ["Mg", "8g", 0.3256, 0.3256, 0.3256], ["Mg", "12i", 0, 0.2361, 0.2361], ["In", "1a", 0, 0, 0], ["In", "1b", 0.5, 0.5, 0.5], ["In", "12j", 0.5, 0.1514, 0.1514]], "relaxed_in": "r²SCAN", "starting_structure": "a measured one from the Crystallography Open Database"}, "ground_state": {"method": "r²SCAN", "program": "our DFT code", "energy_above_hull_meV_per_atom": 0, "magnetic_order": "none"}, "run_times": {"this_property": ["Our DFT code, r²SCAN single point with Bader charges (37 atoms, 5×5×5 k-mesh): 24 s on 16 vCPUs (AMD EPYC)."]}}